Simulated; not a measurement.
{"formula": "AuF", "space_group": "P2_1/m", "property": "dielectric response", "method": {"name": "r²SCAN perturbation theory for the field, and r²SCAN+rVV10 finite displacements for the vibrations, at 0 K", "program": "dft", "known_error": "In our tests against measurements, in r²SCAN, electronic permittivities were typically 5% off (81 crystals)."}, "notes": ["HSE06, or a U, can also open a gap in a crystal that is really a metal, and an insulator's response then doesn't apply to it.", "The remaining notes are on the crystal's structure and ground state.", "The ground state's two gaps alone don't show whether spin–orbit coupling has inverted the bands."], "caution": "The crystal's structure or ground state is in some doubt; see the notes after the results.", "values": {"static_permittivity": null, "electronic_permittivity": null, "ionic_permittivity": null, "refractive_index": null, "principal_refractive_indices": null, "birefringence": null, "reflectance_below_the_gap": null, "electronic_polarisability_Å3_per_formula_unit": null, "static_permittivity_tensor": null, "electronic_permittivity_tensor": null, "born_charges_e": null, "infrared_active_frequencies_cm-1": null, "permittivity_that_each_adds": null, "other_optical_frequencies_cm-1": null, "highest_polar_longitudinal_frequency_cm-1": null}, "structure": {"cell": {"a": 3.151, "b": 3.327, "c": 5.586, "beta": 93.24}, "sites": [["Au", "2e", 0.1073, 0.25, 0.3462], ["F", "2e", 0.7275, 0.25, 0.8706]], "relaxed_in": "r²SCAN+rVV10", "starting_structure": "a calculated one from the Open Quantum Materials Database"}, "ground_state": {"method": "r²SCAN+rVV10", "program": "dft", "energy_above_hull_meV_per_atom": 36, "magnetic_order": "none"}, "notes_on_the_results": {"notes": ["No permittivity is given. In r²SCAN+rVV10 the crystal has no gap, so it screens a steady field completely.", "The crystal has no gap in r²SCAN+rVV10, and a separate run found one of 0.12 eV in HSE06. Band gap in HSE06, with spin–orbit coupling: 0.22 eV, against 0.12 eV without it. With it the least direct gap is 0.52 eV.", "The remaining notes are on the crystal's structure and ground state.", "The ground state's bands, in r²SCAN+rVV10, touch or overlap only slightly, and that functional can close a real gap."]}}